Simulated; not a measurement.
{"formula": "EuS", "space_group": "Fm-3m", "property": "the optical frequencies, with the atoms that move in each", "method": {"name": "lattice dynamics at Γ, starting from the crystal as relaxed in optB86b-vdW", "program": "VASP 6.6.1", "run_in": "optB86b-vdW", "as_run": ["VASP calculated the vibrations at Γ from displacements in optB86b-vdW, for the relaxed crystal, in its magnetic order."], "in_general": "The harmonic frequencies at the zone centre of the primitive cell are calculated in the ground state's own method and magnetic order, for a metal or an insulator. They leave out the longitudinal shift, anharmonicity and the rest of the zone, so they can't show that a crystal is stable. Against 15 or more crystals' measurements, r²SCAN's and HSE06's highest frequency was typically 2 or 3% off, more if soft. Our DFT code gives the force constants, or VASP the forces on displaced atoms, from which our own scripts take them. The scripts impose the crystal's symmetry and the acoustic sum rule, and find the modes.", "caveats": ["The ground state's runs didn't search the filling of the open d or f shell, so a state of lower energy, perhaps with a gap, may have been missed."]}, "notes": ["VASP calculated the vibrations at Γ from displacements in optB86b-vdW, for the relaxed crystal, in its magnetic order."], "structure": {"cell": {"a": 5.787}, "sites": [["Eu", "4a", 0, 0, 0], ["S", "4b", 0.5, 0.5, 0.5]], "relaxed_in": "optB86b-vdW", "starting_structure": "a measured one from the Crystallography Open Database"}, "values": {"lowest_optical_vibration_at_Γ_in_cm⁻¹": 214, "highest_vibration_at_Γ_without_the_longitudinal_shift_in_cm⁻¹": 214}, "notes_on_the_results": {"notes": ["Optical vibrations at Γ in cm⁻¹: 214 (×3). Its kinetic energy is 83% S and 17% Eu.", "Each element's frequency in cm⁻¹, if one of its atoms moved in every primitive cell, all in step, with the other atoms held, as a root mean square over sites and directions: Eu 89 and S 195. The root mean square of all the frequencies at Γ, with the three acoustic ones as zero, is 151 cm⁻¹."]}, "run_times": {"this_calculation": ["VASP, optB86b-vdW forces in one displaced cell for Γ phonons, 2 runs (2 atoms, 16×16×16 k-mesh, spin-polarised): 2.5 to 2.9 min each on 16 vCPUs."]}}